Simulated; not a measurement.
{"formula": "Ba2P2O7", "space_group": "Amm2", "property": "electric field gradients and quadrupole couplings", "method": {"name": "r²SCAN", "program": "dft", "known_error": "In our tests on 74 crystals, 83 quadrupole couplings of various elements lay typically 10% from the measured ones, and within 25% four times in five, though small ones can be far off."}, "notes": ["The gradients are for atoms at rest. Vzz is the tensor's principal value of largest size. A coupling is the size of eQVzz/h, for the isotope's tabulated quadrupole moment Q (Stone, IAEA, INDC(NDS)-0833, 2021). A site's number counts its element's sites in the structure's order.", "The remaining notes are on the crystal's structure and ground state.", "The gap in r²SCAN is typically 20 to 30% too narrow, by our tests."], "caution": "The crystal's structure or ground state is in some doubt; see the notes after the results.", "structure": {"cell": {"a": 7.193, "b": 15.966, "c": 9.45}, "sites": [["Ba", "2a", 0, 0, 0], ["Ba", "2b", 0.5, 0, 0.317], ["Ba", "4d", 0, 0.1902, 0.4196], ["Ba", "4e", 0.5, 0.1459, 0.7466], ["P", "4c", 0.2163, 0, 0.5977], ["P", "8f", 0.2794, 0.1695, 0.1198], ["O", "2a", 0, 0, 0.5588], ["O", "4c", 0.2445, 0, 0.757], ["O", "4e", 0.5, 0.1747, 0.1598], ["O", "8f", 0.2033, 0.2509, 0.1785], ["O", "8f", 0.211, 0.0926, 0.1983], ["O", "8f", 0.2563, 0.1622, 0.961], ["O", "8f", 0.2895, 0.0792, 0.5273]], "relaxed_in": "r²SCAN", "starting_structure": "a calculated one from the Alexandria database"}, "values": {"sites": {"Ba1": {"Vzz_1e21_V_per_m2": -9.13, "asymmetry": 0.33, "isotope": "137Ba", "quadrupole_coupling_size_MHz": 52.1, "highest_NQR_line_MHz": 26.5}, "Ba2": {"Vzz_1e21_V_per_m2": -11.5, "asymmetry": 0.03, "isotope": "137Ba", "quadrupole_coupling_size_MHz": 65.8, "highest_NQR_line_MHz": 32.9}, "Ba3": {"Vzz_1e21_V_per_m2": -4.54, "asymmetry": 0.36, "isotope": "137Ba", "quadrupole_coupling_size_MHz": 25.9, "highest_NQR_line_MHz": 13.2}, "Ba4": {"Vzz_1e21_V_per_m2": 12.6, "asymmetry": 0.71, "isotope": "137Ba", "quadrupole_coupling_size_MHz": 71.6, "highest_NQR_line_MHz": 38.7}, "P1": {"Vzz_1e21_V_per_m2": 6.6, "asymmetry": 0.03}, "P2": {"Vzz_1e21_V_per_m2": 7.7, "asymmetry": 0.04}, "O1": {"Vzz_1e21_V_per_m2": 13.6, "asymmetry": 0.18, "Vzz_axis": "along a", "isotope": "17O", "quadrupole_coupling_size_MHz": 8.41, "highest_NQR_line_MHz": 2.51}, "O2": {"Vzz_1e21_V_per_m2": 7.55, "asymmetry": 0.35, "Vzz_axis": "towards a neighbouring P", "isotope": "17O", "quadrupole_coupling_size_MHz": 4.68, "highest_NQR_line_MHz": 1.37}, "O3": {"Vzz_1e21_V_per_m2": 13.4, "asymmetry": 0.17, "Vzz_axis": "along a", "isotope": "17O", "quadrupole_coupling_size_MHz": 8.31, "highest_NQR_line_MHz": 2.48}, "O4": {"Vzz_1e21_V_per_m2": 7.25, "asymmetry": 0.02, "Vzz_axis": "towards a neighbouring P", "isotope": "17O", "quadrupole_coupling_size_MHz": 4.49, "highest_NQR_line_MHz": 1.35}, "O5": {"Vzz_1e21_V_per_m2": 7.15, "asymmetry": 0.05, "Vzz_axis": "towards a neighbouring P", "isotope": "17O", "quadrupole_coupling_size_MHz": 4.43, "highest_NQR_line_MHz": 1.33}, "O6": {"Vzz_1e21_V_per_m2": 6.98, "asymmetry": 0.26, "Vzz_axis": "towards a neighbouring P", "isotope": "17O", "quadrupole_coupling_size_MHz": 4.32, "highest_NQR_line_MHz": 1.28}, "O7": {"Vzz_1e21_V_per_m2": 7.82, "asymmetry": 0.13, "Vzz_axis": "towards a neighbouring P", "isotope": "17O", "quadrupole_coupling_size_MHz": 4.84, "highest_NQR_line_MHz": 1.45}}}, "ground_state": {"method": "r²SCAN", "program": "dft", "energy_above_hull_meV_per_atom": 38, "magnetic_order": "none"}, "notes_on_the_results": {"notes": ["By Löwdin's projections, O1's p orbital along the axis of Vzz holds 1.49 electrons, and the two across it 1.82 each on average; O3's p orbital along the axis of Vzz holds 1.49 electrons, and the two across it 1.82 each on average; O7's p orbital along the axis of Vzz holds 1.56 electrons, and the two across it 1.75 each on average. These counts move charge from anions to cations, so they compare only between sites with like neighbours, and to about 0.03 electron. In our tests such counts followed large changes of a gradient, but not always those of about 10%.", "The remaining notes are on the crystal's structure and ground state.", "The crystal's relaxation moved far from the starting structure.", "The crystal lies 38 meV per atom above another structure of this formula, a measured one (COD 2228584) in space group Pnma."]}, "run_times": {"this_property": ["r²SCAN single point with electric field gradients (33 atoms, 80 k-points): 15 s on 16 vCPUs (AMD EPYC).", "r²SCAN single point (33 atoms, 80 k-points): 22 s on 16 vCPUs (AMD EPYC).", "Together these used 9.9 vCPU-minutes."]}}